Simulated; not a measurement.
{"formula": "ZrIrPdSn", "space_group": "F-43m", "property": "orbital make-up of the electronic states", "method": {"name": "r²SCAN, with Löwdin's projections of the states", "program": "our DFT code", "known_error": "In our tests on 61 crystals, our DFT code and VASP agreed within 0.05 eV on a centre and 1 point on a share nine times in ten, but another choice of orbitals often changes a share by 10 to 60% of itself, and typically moves a centre by 0.1 eV, or by 0.3 for an early metal's d and 0.7 for a metal's p."}, "notes": ["Our DFT code projects the states on free atoms' orbitals, made orthogonal by Löwdin's method, and our own script averages over energy, so counts and shares are approximate.", "A shell's centre is the mean energy of the middle 80% of its filled states, over all its element's atoms, and its marks are the means around their 10% and 90% points. Its count includes its share of the bonds, so a formally empty shell has one too.", "Energies are from the Fermi level, and states are counted down to −12 eV, or −17 for Zr 4d, Sn 5s and Sn 5p. A shell may have gaps between its marks, so its centre is a mean and needn't be a level. Weight in a distant band can pull a mark far out, and the centre too.", "Densities of states are of both spins, and are converged to about 5%, except beside narrow peaks and in dips. Those at the Fermi level are averaged over about 0.1 eV, so beside a steep edge they take in its tail.", "The rest of the states lies in shells that aren't named, such as most elements' outer s, or in no orbital, as between the atoms. Most metals' empty p shells aren't projected on, so their neighbours' counts and shares take in part of that weight.", "These states are calculated without spin–orbit coupling, which would split Ir 5d and Sn 5p."], "values": {"filled_shells": {"Zr 4d": {"electrons_per_atom": 2.9, "centre_eV": -3.19, "lower_mark_eV": -6.2, "upper_mark_eV": -0.5}, "Ir 5d": {"electrons_per_atom": 8.1, "centre_eV": -2.96, "lower_mark_eV": -4.9, "upper_mark_eV": -1.2}, "Pd 4d": {"electrons_per_atom": 9.3, "centre_eV": -3.62, "lower_mark_eV": -5.1, "upper_mark_eV": -1.7}, "Sn 5s": {"electrons_per_atom": 1.3, "centre_eV": -8.69, "lower_mark_eV": -9.9, "upper_mark_eV": -3.1}, "Sn 5p": {"electrons_per_atom": 2.9, "centre_eV": -4.14, "lower_mark_eV": -6.2, "upper_mark_eV": -0.8}}, "states_at_the_fermi_level_per_eV_per_atom": 0.63, "mean_states_per_eV_per_atom_in_ranges_from_the_fermi_level": {"−1.5 to 0 eV": 0.52, "−0.3 to 0 eV": 0.69, "0 to 0.3 eV": 0.61, "0 to 1.5 eV": 0.41}, "shares_at_the_fermi_level_percent": {"Zr 4d": 31, "Ir 5d": 23, "Pd 4d": 19, "Sn 5p": 18, "Sn 5s": 2, "the rest": 7}, "states_at_the_fermi_level_per_eV_per_atom_of_its_element": {"Zr 4d": 0.77, "Ir 5d": 0.58, "Pd 4d": 0.48, "Sn 5s": 0.042, "Sn 5p": 0.45}}, "structure": {"cell": {"a": 6.56}, "sites": [["Zr", "4a", 0, 0, 0], ["Ir", "4c", 0.25, 0.25, 0.25], ["Pd", "4d", 0.75, 0.75, 0.75], ["Sn", "4b", 0.5, 0.5, 0.5]], "relaxed_in": "r²SCAN", "starting_structure": "a calculated one from the Alexandria database"}, "ground_state": {"method": "r²SCAN", "program": "our DFT code", "energy_above_hull_meV_per_atom": 99, "magnetic_order": "none"}, "notes_on_the_results": {"notes": ["Within 1.5 eV of the Fermi level the density of states, per eV and atom and averaged over about 0.1 eV, is highest (0.80) at −0.80 eV. It stays above half of that from −1.13 to +0.33 eV. Within 1.5 eV of the Fermi level it is lowest (0.088) at −1.40 eV."]}, "run_times": {"this_property": ["Our DFT code, r²SCAN single point with density of states (4 atoms, 9×9×9 k-mesh, 17×17×17 k-mesh for the density of states): 17 s on 4 vCPUs (AMD EPYC)."]}}